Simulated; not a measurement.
{"formula": "NaAgPdSe2", "space_group": "Cmc2_1", "property": "relaxed structure and formation energy", "method": {"name": "r²SCAN", "program": "dft", "known_error": "On compounds other than oxides and halides in our tests, it missed measured formation enthalpies by 0.06 eV per atom and volumes by 1.6% on average. Its competing phases and elements may have used any of our builds. Put on one zero, their energies agreed within 0.13 meV per atom in nine of ten, but about one magnetic run in fifty ended in another state."}, "notes": ["A learned potential took the relaxation's first steps, and DFT finished it. No distortion of lower symmetry was looked for, except any that an order of spins or orbitals brings, so the crystal may be unstable against one.", "The hull is built from a list of measured and predicted phases of these elements, in the same method. Most of those were relaxed by a learned potential and then loosely by DFT, which in a few left the potential's cell as it was.", "In our tests the cohesive energies of 22 transition metals missed by 0.4 eV per atom on average, and a compound carries its elements' errors in proportion.", "A label such as Se1 counts that element's sites, in the structure's order.", "Our list of phases has no other structure of this formula, so none was compared.", "r²SCAN puts Cu's and Ag's filled d levels too high, so such a compound's gap is typically 0.6 to 1.1 eV too narrow, and can close."], "caution": "Some of these results are doubtful; see the notes after them.", "structure": {"cell": {"a": 3.681, "b": 10.956, "c": 10.366}, "sites": [["Na", "4a", 0, 0.1726, 0], ["Ag", "4a", 0, 0.4403, 0.2275], ["Pd", "4a", 0, 0.1377, 0.3408], ["Se", "4a", 0, 0.2607, 0.718], ["Se", "4a", 0, 0.4563, 0.9675]], "relaxed_in": "r²SCAN", "before_relaxation": {"source": "a calculated one, made by putting other elements into a structure from the Materials Project or the Crystallography Open Database and relaxing it with the learned potential PET-OMat", "space_group": "Cmc2_1", "cell": {"a": 3.765, "b": 10.551, "c": 10.706}, "sites": [["Na", "4a", 0, 0.1627, 0], ["Ag", "4a", 0, 0.4374, 0.2377], ["Pd", "4a", 0, 0.1412, 0.3411], ["Se", "4a", 0, 0.2645, 0.7147], ["Se", "4a", 0, 0.4443, 0.9723]]}}, "values": {"formation_energy_eV_per_atom": -0.586, "energy_above_hull_meV_per_atom": 20, "cohesive_energy_eV_per_atom": 3.21, "band_gap_eV": 0.06, "gap_is_direct": false, "least_direct_gap_eV": 0.81, "density_g_per_cm3": 6.28, "volume_Å3_per_atom": 20.9, "magnetic_order": "none", "dimensions_of_bonding": 3, "is_polar": true, "nearest_neighbours_Å": {"Pd–Se": 2.48, "Ag–Se": 2.7, "Na–Se": 3.0}, "neighbours": {"Na": "6 Se at 3.00 to 3.13 Å and 2 Pd at 3.23 Å [distorted NaSe₆ trigonal prism]", "Ag": "5 Se (4 at 2.70 to 2.87 and 1 at 3.28 Å) and 2 Pd at 3.07 Å", "Pd": "4 Se (2 at 2.48 and 2 at 2.50 Å), 2 Ag at 3.07 Å and 2 Na at 3.23 Å [PdSe₄ square, angles 85 to 96°]", "Se1": "2 Pd at 2.50 Å (95° apart), 3 Ag (2 at 2.87 and 1 at 3.28 Å) and 3 Na (2 at 3.00 and 1 at 3.08 Å)", "Se2": "2 Pd at 2.48 Å, 2 Ag at 2.70 and 2.73 Å and 3 Na (2 at 3.02 and 1 at 3.13 Å)"}, "shortest_distances_of_other_pairs_Å": {"Na–Ag": 3.59, "Na–Na": 3.68, "Ag–Ag": 3.68, "Pd–Pd": 3.68}, "lowest_mixture_of_other_formulas": [{"formula": "Ag2Pd3Se4", "space_group": "P2_1/c", "share_of_atoms": 0.45, "formation_energy_eV_per_atom": -0.317, "structure_is_from": "our own calculations"}, {"formula": "NaAgSe", "space_group": "Pnma", "share_of_atoms": 0.3, "formation_energy_eV_per_atom": -0.749, "structure_is_from": "OQMD"}, {"formula": "Na2PdSe2", "space_group": "Cmc2_1", "share_of_atoms": 0.25, "formation_energy_eV_per_atom": -0.953, "structure_is_from": "the Materials Project"}], "energy_above_that_mixture_meV_per_atom": 20}, "notes_on_the_results": {"notes": ["With a gap as narrow as this crystal's, r²SCAN can put the wrong valley lowest, as it does in Ge.", "Through its 6 Se, Na shares a face with 1 Ag, edges with 2 Na, 5 Ag and 4 Pd, and corners with 8 Na (Na–Se–Na 140 to 142°), 2 Ag and 4 Pd. Through its 5 Se, Ag shares a face with 1 Na, edges with 5 Na and 3 Pd, and corners with 2 Na, 8 Ag (Ag–Se–Ag 80 to 159°) and 4 Pd. Through its 4 Se, Pd shares edges with 4 Na, 3 Ag and 2 Pd, and corners with 4 Na and 4 Ag.", "The formation energy is relative to bcc Na, fcc Ag, fcc Pd (ferromagnetic in r²SCAN, unlike the real metal; the moments lower that metal by about 10 meV per Pd atom) and trigonal Se.", "No moments survive from a start with parallel spins.", "The band gap is indirect, from the zone-boundary point k = (0, 1, 0) to a point near k = (0.26, 0.48, 0). The least direct gap lies at a point near k = (0.25, 0.5, 0). Here k is in the reciprocal axes of the conventional cell."]}, "run_times": {"relaxation_and_ground_state": ["The learned potential PET-MAD, first guess at the structure, which DFT may not use (10 atoms): 17 s on 4 vCPUs (AMD EPYC).", "r²SCAN single point, 5 runs (10 atoms): from 25 s (80 k-points, light settings) to 46 s (180 k-points) on 4 vCPUs (Intel Xeon), summing to 3.1 min.", "r²SCAN relaxation (10 atoms, 96 k-points, 7 steps): 81 s on 4 vCPUs (Intel Xeon).", "r²SCAN single point with band energies (10 atoms, 96 k-points, bands at 135 k-points): 23 s on 16 vCPUs (Intel Xeon).", "r²SCAN single point with band energies (10 atoms, 96 k-points, bands at 20 k-points): 30 s on 4 vCPUs (Intel Xeon).", "Together these used 27 vCPU-minutes."]}}